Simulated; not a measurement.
{"formula": "HfTaPt4", "space_group": "C2/m", "property": "orbital make-up of the electronic states", "method": {"name": "r²SCAN, with Löwdin's projections of the states", "program": "our DFT code", "known_error": "In our tests on 61 crystals, our DFT code and VASP agreed within 0.05 eV on a centre and 1 point on a share nine times in ten, but another choice of orbitals often changes a share by 10 to 60% of itself, and typically moves a centre by 0.1 eV, or by 0.3 for an early metal's d and 0.7 for a metal's p."}, "notes": ["Our DFT code projects the states on free atoms' orbitals, made orthogonal by Löwdin's method, and our own script averages over energy, so counts and shares are approximate.", "A shell's centre is the mean energy of the middle 80% of its filled states, over all its element's atoms, and its marks are the means around their 10% and 90% points. Its count includes its share of the bonds, so a formally empty shell has one too.", "Energies are from the Fermi level, and states are counted down to −12 eV, or −17 for Hf 5d and Ta 5d. A shell may have gaps between its marks, so its centre is a mean and needn't be a level. Weight in a distant band can pull a mark far out, and the centre too.", "Densities of states are of both spins, and are converged to about 5%, except beside narrow peaks and in dips. Those at the Fermi level are averaged over about 0.1 eV, so beside a steep edge they take in its tail.", "The rest of the states lies in shells that aren't named, such as most elements' outer s, or in no orbital, as between the atoms. Most metals' empty p shells aren't projected on, so their neighbours' counts and shares take in part of that weight.", "These states are calculated without spin–orbit coupling, which would split Hf 5d, Pt 5d and Ta 5d."], "structure": {"cell": {"a": 9.216, "b": 3.416, "c": 6.831, "beta": 111.7}, "sites": [["Hf", "2a", 0, 0, 0], ["Ta", "2c", 0, 0, 0.5], ["Pt", "4i", 0.3383, 0, 0.179], ["Pt", "4i", 0.3415, 0, 0.6619]], "relaxed_in": "r²SCAN", "starting_structure": "a calculated one from the Alexandria database"}, "values": {"filled_shells": {"Hf 5d": {"electrons_per_atom": 2.9, "centre_eV": -3.08, "lower_mark_eV": -5.8, "upper_mark_eV": -0.6}, "Ta 5d": {"electrons_per_atom": 3.8, "centre_eV": -3.35, "lower_mark_eV": -6.0, "upper_mark_eV": -0.7}, "Pt 5d": {"electrons_per_atom": 8.9, "centre_eV": -3.35, "lower_mark_eV": -5.5, "upper_mark_eV": -1.2}}, "states_at_the_fermi_level_per_eV_per_atom": 0.27, "mean_states_per_eV_per_atom_in_ranges_from_the_fermi_level": {"−1.5 to 0 eV": 0.99, "−0.3 to 0 eV": 0.32, "0 to 0.3 eV": 0.28, "0 to 1.5 eV": 0.32}, "shares_at_the_fermi_level_percent": {"Pt 5d": 26, "Ta 5d": 23, "Hf 5d": 18, "the rest": 32}, "states_at_the_fermi_level_per_eV_per_atom_of_its_element": {"Hf 5d": 0.3, "Ta 5d": 0.37, "Pt 5d": 0.11}}, "ground_state": {"method": "r²SCAN", "program": "our DFT code", "energy_above_hull_meV_per_atom": 16, "magnetic_order": "none"}, "notes_on_the_results": {"notes": ["Within 1.5 eV of the Fermi level the density of states, per eV and atom and averaged over about 0.1 eV, is highest (1.78) at −0.90 eV. It stays above half of that from −2.33 to −0.68 eV, which reaches beyond those 1.5 eV. Within 1.5 eV of the Fermi level it is lowest (0.27) at the Fermi level."]}, "run_times": {"this_property": ["Our DFT code, r²SCAN single point with density of states (6 atoms, 726 k-points, 4,851-point k-mesh for the density of states): 37 s on 16 vCPUs (AMD EPYC)."]}}